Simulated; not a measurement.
{"series": "Al(iPr-amd)(CH3)2* (iPr-amd is N,N'-diisopropylacetamidinate, C8H17N2), on the clean faces of conductors", "what_changes": "the face", "about": "These values are gathered from the members' own records, and the series may have further members that aren't given here. A pair of members is compared in the methods that have both. The methods disagree on it if two put it in opposite orders, each by more than any stated margin, and it's otherwise too close to tell if one is within that margin. Signs are counted likewise. A percentage is null where the mean size is within the margin. Agreement between methods doesn't show that they're right.", "quantities": [{"quantity": "the energy of Al(iPr-amd)(CH3)2(g) → Al(iPr-amd)(CH3)2*, in eV", "methods_and_checks": ["Plane-wave PAW DFT. rev-vdW-DF2 made the structures and vibrations, from starts that learned potentials proposed, and r²SCAN+rVV10, optB88-vdW and RPBE are single points on those structures. optB88-vdW is close kin to rev-vdW-DF2, so their agreement shows little, and RPBE has no dispersion, so it binds large fragments too weakly. A star marks what is adsorbed. Each fragment is alone in its cell on a clean face, where a film that grows is crowded and rough. Energies are electronic, with no zero-point energy unless they say so. Against 9 binding energies of H, O and small molecules on Ru, Rh and Ir, derived from measurements, the mean absolute error was 0.33 eV (29% of the mean size) in rev-vdW-DF2, 0.49 (43%) in r²SCAN+rVV10, 0.33 (29%) in optB88-vdW and 0.29 (25%) in RPBE. In rev-vdW-DF2, all of them were too strong. RPBE's error is mostly that of NH₃ and two alkanes, which it binds too weakly or not at all. In rev-vdW-DF2, 7 differences between them of over 0.2 eV (0.61 on average) were 25% off, and 100% had the right sign. So rev-vdW-DF2 missed our pass mark (0.2 eV and 25%, with differences under 50% off and 85% right in sign). Trends between faces are barely tested. No measured case had a halogen, a precursor or a large ligand, or was on Mo or a compound. In all 26 whole reactions that were checked against tabulated enthalpies (of metal halides, carbonyls and RuO₄), all four methods put the way from the gaseous precursor to the film too far uphill, by a mean 1.6 to 1.9 eV a molecule (47% to 57% of the mean size). Their spread doesn't show this error, and how it's shared among the steps is unknown."], "members": [{"member": "Co(0001)", "note": "In DFT 3 of its 5 starts didn't stay whole, and the lowest of those became Al(iPr-amd)(CH3)* + CH3*, so this minimum may be a high and short-lived one, whose energy is no guide to how strongly the face binds it.", "rev-vdW-DF2": -1.09, "r²SCAN+rVV10": -1.31, "optB88-vdW": -1.3, "RPBE": 0.55}, {"member": "CoAl(110)", "rev-vdW-DF2": -1.36, "r²SCAN+rVV10": -1.6, "optB88-vdW": -1.41, "RPBE": 1.24}, {"member": "Cu(111)", "rev-vdW-DF2": -0.94, "r²SCAN+rVV10": -1.23, "optB88-vdW": -1.18, "RPBE": 0.58}, {"member": "NiAl(100)", "note": "In DFT 1 of its 5 starts didn't stay whole, and the lowest of those became Al(CH3)2* + iPr-amd*, so this minimum may be a high and short-lived one, whose energy is no guide to how strongly the face binds it.", "rev-vdW-DF2": -2.25, "r²SCAN+rVV10": -2.52, "optB88-vdW": -2.34, "RPBE": 0.32}, {"member": "NiAl(110)", "rev-vdW-DF2": -0.82, "r²SCAN+rVV10": -0.87, "optB88-vdW": -1.03, "RPBE": 0.44}, {"member": "Ni₂Al₃(10-11)", "note": "In DFT 1 of its 4 starts didn't stay whole, and the lowest of those became Al(CH3)2* + iPr-amd*, so this minimum may be a high and short-lived one, whose energy is no guide to how strongly the face binds it.", "rev-vdW-DF2": -1.73, "r²SCAN+rVV10": -1.86, "optB88-vdW": -1.89, "RPBE": 0.59}, {"member": "η₂-CuAl(001)", "rev-vdW-DF2": -1.24, "r²SCAN+rVV10": -1.31, "optB88-vdW": -1.5, "RPBE": 1.12}, {"member": "θ-CuAl₂(001)", "rev-vdW-DF2": -0.99, "r²SCAN+rVV10": -1.13, "optB88-vdW": -1.17, "RPBE": 1.3}, {"member": "θ-CuAl₂(101)", "rev-vdW-DF2": -0.99, "r²SCAN+rVV10": -1.15, "optB88-vdW": -1.15, "RPBE": 1.0}], "agreement": {"margin": 0.05, "all methods but RPBE": {"on_each_member's_sign": {"agree": 9, "disagree": 0}, "on_each_pair's_order": {"agree": 31, "disagree": 1, "too_close_to_tell": 4}}, "all methods": {"on_each_member's_sign": {"agree": 0, "disagree": 9}, "on_each_pair's_order": {"agree": 16, "disagree": 14, "too_close_to_tell": 6}}, "r²SCAN+rVV10 against rev-vdW-DF2": {"on_each_member's_sign": {"agree": 9, "disagree": 0}, "on_each_pair's_order": {"agree": 32, "disagree": 0, "too_close_to_tell": 4}, "mean_difference": -0.174, "mean_absolute_difference_as_percent_of_the_mean_size": 13.8, "mean_absolute_difference_in_changes_between_members_as_percent_of_their_mean_size": 20.5}, "optB88-vdW against rev-vdW-DF2": {"on_each_member's_sign": {"agree": 9, "disagree": 0}, "on_each_pair's_order": {"agree": 32, "disagree": 1, "too_close_to_tell": 3}, "mean_difference": -0.173, "mean_absolute_difference_as_percent_of_the_mean_size": 13.7, "mean_absolute_difference_in_changes_between_members_as_percent_of_their_mean_size": 15.9}, "RPBE against rev-vdW-DF2": {"on_each_member's_sign": {"agree": 0, "disagree": 9}, "on_each_pair's_order": {"agree": 16, "disagree": 14, "too_close_to_tell": 6}, "mean_difference": 2.06, "mean_absolute_difference_as_percent_of_the_mean_size": 162.6, "mean_absolute_difference_in_changes_between_members_as_percent_of_their_mean_size": 113.2}}}]}